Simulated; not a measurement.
{"formula": "Fe4Ge", "space_group": "P-1", "property": "relaxed structure and formation energy", "method": {"name": "r²SCAN", "program": "dft", "known_error": "On magnetic metals in our tests, it missed measured formation enthalpies by 0.08 eV per atom and volumes by 2% on average. Its competing phases and elements may have used one too. Put on one zero, their energies agreed within 0.13 meV per atom in nine of ten, but about one magnetic run in fifty ended in another state."}, "notes": ["A learned potential took the relaxation's first steps, and DFT finished it. No distortion of lower symmetry was looked for, except any that an order of spins or orbitals brings, so the crystal may be unstable against one.", "The hull is built from a list of measured and predicted phases of these elements, in the same method. Most of those were relaxed by a learned potential and then loosely by DFT, which in a few left the potential's cell as it was.", "In our tests the cohesive energies of 22 transition metals missed by 0.4 eV per atom on average, and a compound carries its elements' errors in proportion.", "The states at the Fermi level are averaged over about 0.1 eV.", "A label such as Fe1 counts that element's sites, in the structure's order.", "The formation energy is relative to ferromagnetic bcc Fe and diamond Ge.", "r²SCAN puts the magnetic metals Cr, Fe and Co too low in energy beside many of their compounds, so one that has been made can seem unstable, most of all where that element is among its competing phases. In our tests, the formation energies of CoSb, Co₂P, Zr₂Co, HfCo₂, FeGe, FeSi and Cr₃Si lay about 0.1 to 0.2 eV per atom above measured ones, but those of Pt's alloys with Cr or Fe (CrPt₃, FePt, FePt₃ and Fe₃Pt) lay about as far below.", "r²SCAN can give a metal moments that are too large, or that the real one lacks, and can choose the wrong order."], "structure": {"cell": {"a": 4.774, "b": 4.732, "c": 6.318, "alpha": 71.31, "beta": 77.89, "gamma": 64.09}, "sites": [["Fe", "2i", 0.0577, 0.232, 0.3944], ["Fe", "2i", 0.2541, 0.2537, 0.999], ["Fe", "2i", 0.3451, 0.7577, 0.8009], ["Fe", "2i", 0.4319, 0.2592, 0.594], ["Ge", "2i", 0.1601, 0.7343, 0.2145]], "relaxed_in": "r²SCAN", "before_relaxation": {"source": "a guess, made by putting other elements into another crystal's structure, and relaxing or resizing it with learned potentials", "space_group": "P-1", "cell": {"a": 4.755, "b": 4.761, "c": 6.333, "alpha": 70.84, "beta": 77.43, "gamma": 63.95}, "sites": [["Fe", "2i", 0.059, 0.2314, 0.3938], ["Fe", "2i", 0.2553, 0.2546, 0.9978], ["Fe", "2i", 0.3433, 0.7593, 0.8008], ["Fe", "2i", 0.4317, 0.2595, 0.5928], ["Ge", "2i", 0.1622, 0.7334, 0.2154]]}}, "values": {"formation_energy_eV_per_atom": -0.062, "energy_above_hull_meV_per_atom": 5, "cohesive_energy_eV_per_atom": 4.57, "band_gap_eV": 0.0, "states_at_fermi_level_per_eV_per_atom": 0.39, "unenhanced_sommerfeld_coefficient_mJ_per_K2_per_mol_of_atoms": 0.92, "density_g_per_cm3": 8.11, "volume_Å3_per_atom": 12.12, "magnetic_order": "ferromagnetic", "kind_of_order_is_decided_in_this_method": true, "net_moment_μB_per_formula_unit": 10.34, "dimensions_of_bonding": 3, "is_polar": false, "nearest_neighbours_Å": {"Fe–Fe": 2.4, "Fe–Ge": 2.5}, "neighbours": {"Fe1": "11 Fe (6 at 2.40 to 2.53 and 5 at 2.87 to 3.03 Å) and 3 Ge (2 at 2.50 and 1 at 2.75 Å)", "Fe2": "10 Fe (6 at 2.46 to 2.53 and 4 at 2.83 to 3.03 Å) and 4 Ge at 2.58 to 2.85 Å", "Fe3": "11 Fe (5 at 2.47 to 2.51 and 6 at 2.83 to 2.99 Å) and 3 Ge (1 at 2.50, 1 at 2.55 and 1 at 2.56 Å)", "Fe4": "11 Fe at 2.46 to 3.03 Å and 3 Ge (1 at 2.51, 1 at 2.79 and 1 at 2.82 Å)", "Ge": "13 Fe at 2.50 to 2.85 Å"}, "shortest_distances_of_other_pairs_Å": {"Ge–Ge": 3.16}, "lowest_mixture_of_other_formulas": [{"formula": "Fe3Ge", "space_group": "Pm-3m", "share_of_atoms": 0.667, "formation_energy_eV_per_atom": -0.075, "structure_is_from": "the Materials Project"}, {"formula": "Fe9Ge", "space_group": "C2/m", "share_of_atoms": 0.333, "formation_energy_eV_per_atom": -0.05, "structure_is_by_analogy": true}], "energy_above_that_mixture_meV_per_atom": 5}, "notes_on_the_results": {"notes": ["Another structure of this formula, one from Alexandria in space group I4/m, lies 31 meV per atom above the crystal.", "The relaxed crystal is itself among the listed phases, one built by analogy with a form of Pd₄Ge."]}, "run_times": {"relaxation_and_ground_state": ["The learned potential PET-OMat, first guess at the structure, which DFT may not use (10 atoms): 8 s on 4 vCPUs (Intel Xeon).", "r²SCAN single point (10 atoms, 90 k-points, spin-polarised): 19 s on 4 vCPUs (AMD EPYC).", "r²SCAN single point, 48 runs: from 11 s (10 atoms, 420 k-points, light settings) to 58 s (10 atoms, 420 k-points, spin-polarised, light settings) on 16 vCPUs (AMD EPYC), summing to 21 min.", "r²SCAN relaxation, 4 runs (spin-polarised): from 41 s (10 atoms, 336 k-points, 6 steps) to 80 s (10 atoms, 320 k-points, 8 steps) on 16 vCPUs (AMD EPYC), summing to 3.9 min.", "r²SCAN single point with band energies, 3 runs (10 atoms, 770 k-points, spin-polarised): from 65 s to 73 s (both of those: bands at 305 k-points) on 16 vCPUs (AMD EPYC), summing to 3.5 min.", "Together these used 7.7 vCPU-hours."]}}